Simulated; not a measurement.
{"formula": "BiCdInS4", "space_group": "Imma", "property": "spin–orbit splittings at the band edges", "method": {"name": "r²SCAN with spin–orbit coupling", "program": "dft", "known_error": "In our tests on 11 semiconductors with no atom heavier than tellurium, r²SCAN's split-off energies were typically 5% under the measured ones (in Carrier and Wei, arXiv:cond-mat/0403409), while its gaps are usually too narrow, and its spin splittings have had only one test against measurement (Sakano et al., arXiv:1205.3005)."}, "notes": ["The bands, and so the gap, were made self-consistent with spin–orbit coupling, with no atom moved.", "The crystal has an inversion, which with time reversal keeps every level twofold, so no band's spins are split.", "Coordinates of k are in the reciprocal axes of the conventional cell."], "caution": "The crystal's structure or ground state is in some doubt; see the notes after the results.", "values": {"r²SCAN_gap_without_the_coupling_eV": 1.02, "r²SCAN_gap_with_the_coupling_eV": 0.99, "valence_top_at": "zone-boundary point k = (0, 0, 1)", "conduction_bottom_at": "Γ", "valence_spin_splitting_meV": 0, "valence_spin_splitting_coefficient_α_eV_Å": 0, "conduction_spin_splitting_meV": 0, "conduction_spin_splitting_coefficient_α_eV_Å": 0}, "structure": {"cell": {"a": 7.871, "b": 7.863, "c": 11.217}, "sites": [["Bi", "4c", 0.25, 0.25, 0.25], ["Cd", "4e", 0, 0.25, 0.6243], ["In", "4a", 0, 0, 0], ["S", "8h", 0, 0.0012, 0.2336], ["S", "8i", 0.2273, 0.25, 0.0008]], "relaxed_in": "r²SCAN+rVV10", "starting_structure": "a calculated one from the Alexandria database"}, "ground_state": {"method": "r²SCAN+rVV10", "program": "dft", "energy_above_hull_meV_per_atom": 39, "magnetic_order": "none"}, "notes_on_the_results": {"notes": ["Without the coupling, neither edge is a threefold level that lies clear of the other bands, so no split-off energy is given.", "The remaining notes are on the crystal's structure and ground state.", "Spin–orbit coupling narrows the gap in r²SCAN+rVV10 little, if at all. In our tests on such compounds of Pb, Bi or Po, that gap was typically 20 to 30% narrower than HSE06's, which may itself be too wide."]}, "run_times": {"this_property": ["r²SCAN single point, 2 runs (14 atoms): 9 s (3×3×3 k-mesh) and 19 s (5×5×5 k-mesh) on 4 vCPUs (Intel Xeon).", "r²SCAN single point with band energies (14 atoms, 3×3×3 k-mesh, bands at 46 k-points): 11 s on 16 vCPUs (Intel Xeon).", "r²SCAN single point with band energies (14 atoms, 3×3×3 k-mesh, bands at 23 k-points): 18 s on 4 vCPUs (Intel Xeon).", "r²SCAN+SOC single point with band energies (14 atoms, 3×3×3 k-mesh, with a search for the band edges over many further k-points): 19 s on 16 vCPUs (Intel Xeon).", "Together these used 11 vCPU-minutes."]}}